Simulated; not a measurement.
{"formula": "NaCaVF6", "space_group": "P4_2nm", "property": "band gap", "method": {"name": "HSE06, without phonons or spin–orbit coupling", "program": "dft", "known_error": "In our tests on 44 magnetic insulators of 3d metals, HSE06 missed the measured gap, mostly an edge of absorption, by 0.7 eV on average, and was usually too wide."}, "notes": ["Excitations within a partly filled d shell can absorb light far below this gap.", "The remaining notes are on the crystal's structure and ground state.", "r²SCAN+U can choose the wrong magnetic order, or give one to a crystal that really has none."], "caution": "The crystal's structure or ground state is in some doubt; see the notes after the results.", "structure": {"cell": {"a": 4.98, "c": 10.005}, "sites": [["Na", "2a", 0, 0, 0], ["Ca", "2a", 0, 0, 0.3325], ["V", "2a", 0, 0, 0.6666], ["F", "4c", 0.1838, 0.1838, 0.5194], ["F", "4c", 0.1857, 0.1857, 0.8125], ["F", "4c", 0.2253, 0.2253, 0.1691]], "relaxed_in": "r²SCAN+U (U = 1 eV on V)", "starting_structure": "a calculated one from the Alexandria database"}, "values": {"band_gap_eV": 3.71, "gap_type": "direct", "valence_top_at": "Γ", "conduction_bottom_at": "Γ", "least_direct_gap_eV": 3.71, "sizes_of_the_largest_moments_within_atomic_spheres_μB": {"V": 1.55}}, "ground_state": {"method": "r²SCAN+U", "program": "dft", "energy_above_hull_meV_per_atom": 21, "band_gap_eV": 1.85, "magnetic_order": "ferromagnetic", "kind_of_order_is_decided_in_this_method": false}, "notes_on_the_results": {"notes": ["Both edges belong to the majority spin.", "The valence bands are as high at Z, to within 0.01 eV.", "The remaining notes are on the crystal's structure and ground state.", "The magnetic order is undecided, since the lowest states are too close to rank with confidence."]}, "run_times": {"this_property": ["HSE06 single point with band energies (18 atoms, 36 k-points, bands at 1 k-point, spin-polarised): 2.1 min on 16 vCPUs (AMD EPYC)."]}}